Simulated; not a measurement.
{"film": "amorphous In–Ga oxide (In:Ga = 1:1)", "defect": "an oxygen vacancy", "method": "Plane-wave PAW DFT in VASP 6.6.1, with the potentials In_d, Ga_d_GW, Zn, O and H, at 450 eV, in a periodic amorphous cell of about 72 metal atoms, made self-consistent at the one k-point (¼, ¼, ¼). Each run begins with a rough one in PBEsol, which in a charged cell gives a BRMIX warning, as it starts from neutral atoms. Every run is a single point at a structure that r²SCAN relaxed in our DFT code, in a cell that a learned potential had quenched. A defect's structure is a minimum from a search about one site. It needn't be the lowest there, nor its charge the stable one. The cell has one defect for about 100 O, and a uniform background cancels any charge. Its O are matched to the perfect film's by the least movement, which also names any vacant site, and a distance from the defect is from the nearest of that site and its H. The O K edge is the absorption of X-rays by one O's 1s electron, in the dipole approximation, as the mean of three polarisations. The cell is made self-consistent, without spin, with a whole 1s electron or half of one taken from that O and from the cell, in the meta-GGA r²SCAN or LAK. With that density held, the empty levels are found at four special k-points. A line's energy is its level, plus the cost in total energy of the whole hole in the same functional, plus one constant for each method, which puts crystalline ZnO's highest peak at 537.6 eV, the median of seven published spectra, which span 1.1 eV. Lines are Gaussians, 1 eV wide at half height, and there are no vibrations or excitations of a second electron. Everything is for 528 to 548 eV. The edge is where the cross-section first reaches 0.25 Mb, the mean energy is weighted by it, and a peak is a maximum that stands out by 3% of the highest. An initial-state shift is the depth of r²SCAN's 1s level with no hole, less the mean in the perfect cell. For that, the levels of the half of the atoms that lie furthest from the defect are aligned with the perfect cell's. The O is the hydroxyl's, or at a vacancy the one within 4 Å whose level the vacancy changes most, up or down. It's compared with the O at the same site of the perfect film. A film's spectrum would be the mean over all its O. In, Ga and Zn count as bonded to O within 2.65, 2.35 and 2.5 Å, and to H within 2.45, 2.2 and 2.25, and H to O within 1.3.", "film's_making": "The film is modelled by 8 cubic, periodic and stoichiometric cells of 180 atoms, with no surface and no hydrogen of their own. A learned potential cooled each from a melt, at 10 K/ps from 1,900 to 700 K, at no pressure. r²SCAN relaxed the cells to zero pressure, though a cube keeps a shear stress of about 1 GPa, and aged them: it put a vacancy (neutral, and +2) or a proton at each O, or a hydride beside each metal atom, relaxed, undid that and relaxed again, and kept any form that was over 0.04 eV lower with no O–O or metal–metal bond. A wider search can still find lower ones. A sputtered or ALD film isn't made so, and its structure may differ.", "known_errors": "At three sites in r²SCAN with a whole hole, a 3×3×3 mesh in place of the four k-points changed the cross-section by 1% on average, and moved the edge and peaks by at most 0.1 eV, though a faint peak can come or go. No larger cell was tried, and no second code has repeated a spectrum.", "lab_check": "Six measured peaks of crystalline β-Ga₂O₃, In₂O₃ and Mg(OH)₂ were compared with our nearest ones. On the scale that we had fixed beforehand, from the highest peaks of ZnO and MgO, r²SCAN's with a whole hole were 1.0 eV off on average, or 30% of the peaks' spacing, which misses our bar of 15%. That matched different peaks of MgO, so after seeing the spectra we set the scale here on ZnO alone. On it the miss is 0.5 eV (15%) with a whole hole in either functional, which is no fresh test. Half a hole does as well on the oxides, but gives no separate first peak in the hydroxide. The heights weren't checked, and we found no measured spectrum of a film like these or of a defect.", "series": "O K edges: oxygen vacancies in amorphous In–Ga oxide (In:Ga = 1:1)", "cell": {"name": "cell 8, site 73", "atoms_with_no_defect": "In36 Ga36 O108", "side_Å": 13.16, "film's_density_g/cm³": 6.02}, "charge": "0", "metals_about_the_vacant_site_in_the_perfect_film": "In2Ga", "atoms_within_4_Å_of_the_defect_or_described_below,_by_their_numbers_in_this_cell,_xyz_in_Å": "the vacant site: 0.00 0.00 0.00; Ga 62: 0.36 -0.29 1.55; In 16: 1.17 -1.11 -1.16; In 12: -2.13 -0.40 -0.63; O 161: -1.00 -1.31 -2.17; O 162: -2.67 0.54 1.11; O 170: -0.50 0.82 2.82; O 166: 2.24 -0.28 2.08; O 106: 1.41 -2.75 0.24; O 89: -1.86 -2.54 0.19; O 96: -1.96 1.61 -1.91; O 99: 0.07 -1.71 2.72; O 95: 3.02 -0.03 -1.38; O 121: 2.38 2.31 0.44; O 176: -0.21 3.28 0.80; In 2: -1.59 2.44 2.19; In 5: -0.42 -3.32 1.54; Ga 64: 2.65 1.51 2.12; In 35: -1.35 3.38 -0.91; Ga 46: 3.21 1.73 -1.10", "O": "atom 161", "is": "the most changed O within 4 Å", "neighbours_(and_how_many_O_each_metal_has)": "Ga at 1.92 Å (5 O), In at 2.11 Å (5 O), In at 2.23 Å (6 O), In at 2.40 Å (4 O)", "from_the_defect_Å": 2.73, "in_the_perfect_film": "Ga at 1.89 Å (5 O), In at 2.16 Å (6 O), In at 2.20 Å (6 O), In at 2.37 Å (5 O)", "moved_from_there_Å": 0.06, "initial-state_shift_in_r²SCAN_eV": 0.8, "of_which_the_change_from_the_perfect_film_eV": 0.23, "absorption_in_the_perfect_film": {"cross-section_in_Mb_at_every_0.5_eV_from_528_eV": {"r²SCAN, whole hole": "0.00 0.00 0.00 0.00 0.00 0.00 0.01 0.04 0.14 0.40 0.85 1.23 1.30 1.19 0.93 0.66 0.58 0.57 0.59 0.59 0.56 0.61 0.64 0.73 0.79 0.71 0.55 0.46 0.41 0.36 0.36 0.37 0.35 0.35 0.33 0.28 0.26 0.29 0.32 0.31 0.31", "r²SCAN, half a hole": "0.00 0.00 0.00 0.00 0.00 0.01 0.03 0.09 0.21 0.43 0.79 1.10 1.14 1.11 1.12 1.01 0.85 0.73 0.70 0.68 0.68 0.67 0.73 0.90 1.00 0.89 0.74 0.62 0.51 0.48 0.49 0.46 0.44 0.42 0.36 0.31 0.33 0.36 0.34 0.33 0.36", "LAK, whole hole": "0.00 0.00 0.00 0.00 0.00 0.00 0.01 0.04 0.16 0.45 0.87 1.19 1.24 1.16 0.92 0.64 0.55 0.53 0.56 0.55 0.53 0.59 0.62 0.69 0.74 0.67 0.54 0.46 0.41 0.36 0.35 0.36 0.35 0.34 0.31 0.28 0.26 0.29 0.32 0.30 0.31"}, "peaks_in_eV_(and_Mb)": {"r²SCAN, whole hole": "533.8 (1.31), 540.0 (0.79)", "r²SCAN, half a hole": "533.8 (1.15), 540.0 (1.00)", "LAK, whole hole": "533.8 (1.24), 539.9 (0.75)"}, "edge_eV": {"r²SCAN, whole hole": 532.27, "r²SCAN, half a hole": 532.13, "LAK, whole hole": 532.21}, "mean_energy_eV": {"r²SCAN, whole hole": 538.36, "r²SCAN, half a hole": 538.6, "LAK, whole hole": 538.36}}, "absorption_with_the_defect": {"cross-section_in_Mb_at_every_0.5_eV_from_528_eV": {"r²SCAN, whole hole": "0.00 0.00 0.00 0.00 0.00 0.00 0.03 0.16 0.45 0.73 0.91 0.98 0.99 1.04 0.94 0.77 0.65 0.57 0.54 0.51 0.49 0.55 0.58 0.60 0.65 0.65 0.53 0.43 0.40 0.40 0.40 0.41 0.38 0.37 0.37 0.32 0.29 0.31 0.34 0.34 0.35", "r²SCAN, half a hole": "0.00 0.00 0.00 0.00 0.00 0.02 0.10 0.32 0.59 0.72 0.85 0.91 0.87 1.01 1.20 1.12 0.92 0.73 0.64 0.60 0.62 0.64 0.64 0.73 0.84 0.80 0.65 0.55 0.51 0.50 0.53 0.49 0.46 0.45 0.40 0.35 0.36 0.38 0.37 0.38 0.40", "LAK, whole hole": "0.00 0.00 0.00 0.00 0.00 0.00 0.04 0.18 0.48 0.73 0.89 0.94 0.97 1.04 0.92 0.72 0.59 0.54 0.52 0.48 0.46 0.53 0.56 0.56 0.61 0.62 0.52 0.43 0.40 0.40 0.40 0.40 0.38 0.36 0.35 0.32 0.30 0.32 0.35 0.34 0.35"}, "peaks_in_eV_(and_Mb)": {"r²SCAN, whole hole": "534.5 (1.04), 540.2 (0.67)", "r²SCAN, half a hole": "533.4 (0.91), 535.1 (1.21), 540.1 (0.85)", "LAK, whole hole": "534.5 (1.04), 540.3 (0.63)"}, "edge_eV": {"r²SCAN, whole hole": 531.68, "r²SCAN, half a hole": 531.37, "LAK, whole hole": 531.63}, "mean_energy_eV": {"r²SCAN, whole hole": 538.34, "r²SCAN, half a hole": 538.44, "LAK, whole hole": 538.34}}, "change_from_the_perfect_film_eV": {"edge": {"r²SCAN, whole hole": -0.59, "r²SCAN, half a hole": -0.75, "LAK, whole hole": -0.57}, "mean energy": {"r²SCAN, whole hole": -0.02, "r²SCAN, half a hole": -0.16, "LAK, whole hole": -0.02}}, "run_times": ["r²SCAN ground state, with core levels and field gradients, in VASP, 2 runs (179 to 180 atoms): 538 to 702 s each on 16 vCPUs (AMD EPYC, Intel Xeon).", "r²SCAN single point with a core hole, and its absorption at that density, in VASP, 2 runs (179 to 180 atoms): 2,441 to 3,099 s each on 16 vCPUs (AMD EPYC, Intel Xeon).", "r²SCAN single point with half a core hole, and its absorption at that density, in VASP, 2 runs (179 to 180 atoms): 1,947 to 3,387 s each on 16 vCPUs (AMD EPYC, Intel Xeon).", "LAK single point with a core hole, and its absorption at that density, in VASP, 2 runs (179 to 180 atoms): 2,541 to 3,870 s each on 16 vCPUs (AMD EPYC, Intel Xeon).", "LAK ground state, with core levels and field gradients, in VASP, 2 runs (179 to 180 atoms): 695 to 1,549 s each on 16 vCPUs (Intel Xeon)."]}